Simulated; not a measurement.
{"title": "The residual resistivity of W (bcc) with Ge on sites of W, 6.0 for each 100 of all its sites", "composition, at.%": {"W": 94.0, "Ge": 6.0}, "the perfect crystal": "W (bcc), Im-3m (229)", "series": ["The residual resistivity of W (bcc) with Ge on sites of W", "The residual resistivity of W (bcc) with defects, about 6 for each 100 of all the crystal's sites", "The residual resistivity of metals with Ge on sites of the host, about 6 for each 100 of all the crystal's sites"], "method": "The Kubo–Greenwood formula, summed by our own script on the levels and velocities of plane-wave PAW DFT in VASP 6.6.1, in r²SCAN, PBEsol and LDA, all on structures that PBEsol relaxed at 400 eV on 2×2×2 k-points. Each method has one self-consistent run on each cell, on 8 other inequivalent k-points, at 400 eV, with a Gaussian smearing of 0.1 eV and the PBE PAW datasets Ge and W. The runs have no spin, and no moments were tried. A periodic cell conducts perfectly by itself, so each one's conductivity, as a mean over directions, was summed with an added scattering rate η of 0.1 to 0.5 eV (a Lorentzian's half width), and fitted to 1/(ρ + aη) + cη. The result is the cells' mean ρ, and the extrapolation is our own. The atoms are at rest, so it leaves out phonons, as well as grain boundaries, surfaces, spin–orbit coupling and localisation beyond the cell.", "structures found by": "Three supercells of different shapes each had 200 W sites. In each, 12 random W atoms were replaced by Ge. Each cell was shaken and relaxed on the learned potential PET-MAD, and PBEsol then relaxed its atoms and its cell. The disorder is frozen in, and wasn't annealed. We didn't calculate whether the crystal would hold so much, or would hold it in this form, so a real film may instead have other defects, clusters or a second phase.", "our tests": "We compared about 680 of our results with about 3 defects for each 100 sites, in PBEsol, with the dilute limit by another method and program, which they needn't match exactly. In hosts with ample carriers, about 530 defects with no spin gave a median of 0.99 times that limit, with four fifths between 0.78 and 1.22 times, and all between 0.3 and 2.5. Another 70 weak scatterers, whose limit is under 5 µΩ·cm, gave 0.8 to 2.3 times, and 34 that were run with spin 0.2 to 1.9. In semimetals and other hosts with few carriers, 46 gave 0.1 to 3.3 times. That leaves out the cases that we call unresolved and ten whose guests lay in another place, and no larger amount was compared. The functionals share these errors, so their spread is no bound on them.", "lab check": "This method narrowly passed its lab check on crystals. r²SCAN (or PBEsol, for three with moments) was off by a factor of 1.32 on average, where our limit for passing is 1.35, against the measured residual resistivities of 21 crystals with 2 to 26% of vacancies or solutes. It gave 0.6 to 1.3 times the measured value, but 3.5 times for one nitride whose perfect crystal is unstable. It put in the right order all ten pairs that differ only in amount, and whose measured values differ by over 20%. None had interstitials or exchanged atoms, and none was of NiAl, TiN, Ru, Mo, Rh or Ir.", "doubts": ["Spin–orbit coupling, which these values lack, raised the resistivity of a lone defect of their sort by 50% in our other runs."], "results": {"r²SCAN": {"the residual resistivity, in µΩ·cm": 76.0, "the same from each cell alone, µΩ·cm": [80.2, 71.9, 75.9], "the same from η of 0.2 to 0.6 eV, µΩ·cm": 78.6, "the same for the perfect crystal, which should give zero, µΩ·cm": 0.1, "states at the Fermi level, per eV and atom": 0.38, "the perfect crystal's states there": 0.4}, "PBEsol": {"the residual resistivity, in µΩ·cm": 66.8, "the same from each cell alone, µΩ·cm": [69.6, 62.1, 68.7], "the same from η of 0.2 to 0.6 eV, µΩ·cm": 69.4, "the same for the perfect crystal, which should give zero, µΩ·cm": 0.1, "states at the Fermi level, per eV and atom": 0.43, "the perfect crystal's states there": 0.44}, "LDA": {"the residual resistivity, in µΩ·cm": 61.8, "the same from each cell alone, µΩ·cm": [64.5, 58.7, 62.1], "the same from η of 0.2 to 0.6 eV, µΩ·cm": 64.6, "the same for the perfect crystal, which should give zero, µΩ·cm": 0.1, "states at the Fermi level, per eV and atom": 0.44, "the perfect crystal's states there": 0.45}}, "the methods' range, as % of their mean": 21, "the resistivity over the number of defects for each 100 of all the sites, µΩ·cm": {"r²SCAN": 13, "PBEsol": 11, "LDA": 10}, "each element's rough share of the states at the Fermi level within the atoms' spheres, in r²SCAN, %": {"W": 98, "Ge": 2}, "the relaxed cells, in PBEsol": {"density, g/cm³": 19.0, "the perfect crystal's density, g/cm³": 19.7, "swelling over the perfect crystal with as many sites, % by volume (unsure by 0.5 points or more)": -0.4, "the largest principal strain of any cell against the perfect crystal, at equal volumes, % (unsure by up to 2 points)": 0.1, "rms move of the atoms from their sites, Å": 0.02, "shortest and typical distance from an atom of the first element to the nearest of the second, Å": {"Ge–Ge": [2.81, 3.31], "Ge–W": [2.65, 2.71], "W–W": [2.65, 2.7]}}, "the first cell": {"vectors, Å": [[-3.142, -6.289, -12.569], [3.139, -12.553, 6.273], [-14.12, -1.568, 4.706]], "atoms, Å": [["Ge", -4.72, -17.27, -4.74], ["Ge", -7.85, -17.26, 1.57], ["Ge", -1.61, -14.18, -1.63], ["Ge", 0.04, -12.5, 0.04], ["Ge", -9.41, -9.46, -0.01], ["Ge", -9.41, -6.24, 0.0], ["Ge", -9.41, -12.55, 6.28], ["Ge", -1.57, -4.71, -1.63], ["Ge", 0.0, -9.4, 3.14], ["Ge", -4.71, -7.85, 4.7], ["Ge", -1.58, -4.72, 1.61], ["Ge", -10.99, -4.7, 4.7], ["W", -9.42, -18.84, -3.16], ["W", -7.83, -17.28, -4.72], ["W", -6.28, -15.7, -6.3], ["W", -6.3, -18.86, -3.14], ["W", -3.13, -15.7, -6.33], ["W", -1.56, -14.12, -7.83], ["W", -1.59, -17.29, -4.73], ["W", -14.12, -14.13, -4.73], ["W", -12.56, -12.6, -6.29], ["W", -14.12, -17.27, -1.59], ["W", -12.55, -15.7, -3.16], ["W", -10.99, -14.12, -4.73], ["W", -9.43, -12.55, -6.28], ["W", -7.86, -11.01, -7.86], ["W", -6.29, -9.42, -9.42], ["W", -4.72, -7.88, -11.0], ["W", -12.57, -18.83, -0.02], ["W", -10.99, -17.29, -1.58], ["W", -9.42, -15.71, -3.16], ["W", -7.85, -14.13, -4.75], ["W", -6.27, -12.55, -6.27], ["W", -4.71, -10.99, -7.87], ["W", -3.12, -9.42, -9.41], ["W", -7.85, -17.27, -1.57], ["W", -6.3, -15.69, -3.14], ["W", -4.71, -14.15, -4.72], ["W", -3.14, -12.56, -6.29], ["W", -1.57, -10.99, -7.86], ["W", -4.72, -17.28, -1.6], ["W", -3.15, -15.71, -3.18], ["W", -1.57, -14.14, -4.71], ["W", 0.02, -15.72, -3.17], ["W", -15.71, -9.41, -6.28], ["W", -14.12, -7.88, -7.86], ["W", -14.12, -10.99, -4.74], ["W", -12.54, -9.43, -6.27], ["W", -10.99, -7.86, -7.87], ["W", -14.12, -14.13, -1.59], ["W", -12.55, -12.56, -3.15], ["W", -10.98, -10.99, -4.73], ["W", -9.41, -9.42, -6.28], ["W", -7.85, -7.87, -7.86], ["W", -6.27, -6.3, -9.42], ["W", -12.56, -15.7, -0.02], ["W", -10.98, -14.14, -1.58], ["W", -9.42, -12.57, -3.15], ["W", -7.85, -10.99, -4.72], ["W", -6.29, -9.42, -6.29], ["W", -4.71, -7.84, -7.86], ["W", -3.13, -6.3, -9.44], ["W", -10.97, -17.26, 1.56], ["W", -9.43, -15.68, -0.03], ["W", -7.83, -14.14, -1.6], ["W", -6.28, -12.56, -3.15], ["W", -4.71, -11.01, -4.73], ["W", -3.14, -9.42, -6.28], ["W", -1.57, -7.85, -7.85], ["W", -6.27, -15.69, -0.02], ["W", -4.7, -14.14, -1.58], ["W", -3.15, -12.55, -3.16], ["W", -1.58, -11.0, -4.72], ["W", -3.15, -15.71, 0.0], ["W", 0.0, -12.55, -3.16], ["W", 0.0, -15.7, -0.01], ["W", -14.12, -7.85, -4.72], ["W", -12.57, -6.29, -6.3], ["W", -14.13, -10.99, -1.59], ["W", -12.56, -9.42, -3.14], ["W", -10.99, -7.85, -4.73], ["W", -9.4, -6.3, -6.28], ["W", -12.56, -12.56, -0.01], ["W", -11.0, -11.02, -1.6], ["W", -9.42, -9.43, -3.13], ["W", -7.85, -7.85, -4.73], ["W", -6.27, -6.29, -6.28], ["W", -4.71, -4.7, -7.86], ["W", -12.55, -15.7, 3.12], ["W", -10.98, -14.13, 1.56], ["W", -9.42, -12.54, 0.0], ["W", -7.83, -11.01, -1.59], ["W", -6.28, -9.41, -3.15], ["W", -4.71, -7.86, -4.72], ["W", -3.14, -6.28, -6.3], ["W", -9.43, -15.68, 3.14], ["W", -7.85, -14.15, 1.55], ["W", -6.27, -12.56, -0.01], ["W", -4.71, -10.99, -1.58], ["W", -3.13, -9.42, -3.14], ["W", -1.56, -7.86, -4.72], ["W", -6.26, -15.68, 3.14], ["W", -4.71, -14.12, 1.56], ["W", -3.14, -12.54, 0.0], ["W", -1.58, -10.97, -1.59], ["W", -14.12, -10.98, 1.57], ["W", -1.58, -14.13, 1.56], ["W", 1.58, -14.13, 1.57], ["W", -15.69, -6.29, -3.14], ["W", -14.13, -7.85, -1.58], ["W", -12.57, -6.3, -3.13], ["W", -12.53, -9.42, 0.0], ["W", -11.0, -7.85, -1.6], ["W", -9.41, -6.29, -3.1], ["W", -7.85, -4.71, -4.73], ["W", -12.54, -12.54, 3.13], ["W", -11.0, -11.01, 1.57], ["W", -7.82, -7.85, -1.6], ["W", -6.28, -6.28, -3.15], ["W", -4.71, -4.71, -4.72], ["W", -10.99, -14.13, 4.69], ["W", -9.41, -12.55, 3.15], ["W", -7.83, -11.02, 1.58], ["W", -6.29, -9.42, -0.01], ["W", -4.69, -7.85, -1.56], ["W", -3.16, -6.29, -3.17], ["W", -1.56, -4.71, -4.7], ["W", -9.41, -15.68, 6.26], ["W", -7.83, -14.13, 4.68], ["W", -6.27, -12.56, 3.13], ["W", -4.71, -10.99, 1.56], ["W", -3.15, -9.42, -0.01], ["W", -1.56, -7.83, -1.58], ["W", -4.69, -14.11, 4.7], ["W", -3.14, -12.56, 3.13], ["W", -1.59, -10.97, 1.57], ["W", -0.01, -9.43, 0.01], ["W", -1.57, -14.13, 4.7], ["W", 0.0, -12.53, 3.12], ["W", -12.51, -12.53, 6.28], ["W", -14.13, -4.71, -1.58], ["W", -14.11, -7.86, 1.54], ["W", -12.53, -6.27, -0.01], ["W", -11.0, -4.7, -1.59], ["W", -12.55, -9.41, 3.13], ["W", -11.0, -7.85, 1.59], ["W", -7.83, -4.69, -1.59], ["W", -6.27, -3.14, -3.14], ["W", -11.0, -10.96, 4.69], ["W", -9.42, -9.42, 3.11], ["W", -7.82, -7.85, 1.59], ["W", -6.3, -6.28, -0.01], ["W", -4.69, -4.71, -1.58], ["W", -3.15, -3.11, -3.17], ["W", -10.99, -14.13, 7.85], ["W", -7.83, -10.97, 4.69], ["W", -6.29, -9.43, 3.12], ["W", -4.7, -7.85, 1.57], ["W", -3.17, -6.3, -0.01], ["W", -7.83, -14.13, 7.85], ["W", -6.29, -12.57, 6.27], ["W", -4.71, -10.98, 4.7], ["W", -3.12, -9.43, 3.11], ["W", -1.58, -7.81, 1.56], ["W", 0.02, -6.31, -0.01], ["W", -3.15, -12.57, 6.26], ["W", -1.58, -10.99, 4.72], ["W", 0.01, -12.56, 6.24], ["W", 1.58, -11.0, 4.72], ["W", -14.11, -4.7, 1.54], ["W", -12.58, -6.29, 3.12], ["W", -10.99, -4.7, 1.58], ["W", -9.42, -3.15, 0.0], ["W", -12.54, -9.39, 6.26], ["W", -10.97, -7.83, 4.71], ["W", -9.42, -6.28, 3.1], ["W", -7.82, -4.7, 1.58], ["W", -6.28, -3.14, 0.0], ["W", -11.0, -10.97, 7.86], ["W", -9.42, -9.44, 6.26], ["W", -7.83, -7.84, 4.71], ["W", -6.29, -6.27, 3.12], ["W", -4.68, -4.7, 1.56], ["W", -3.15, -3.13, 0.0], ["W", -1.57, -1.59, -1.57], ["W", -9.41, -12.55, 9.4], ["W", -7.83, -10.96, 7.85], ["W", -6.3, -9.43, 6.28], ["W", -3.14, -6.28, 3.14], ["W", 0.02, -3.12, -0.01], ["W", -1.59, -7.84, 4.72], ["W", 0.02, -6.31, 3.15], ["W", -12.58, -3.13, 3.12], ["W", -12.59, -6.28, 6.28], ["W", -9.4, -3.12, 3.12], ["W", -7.84, -1.57, 1.57], ["W", -7.86, -4.71, 4.71], ["W", -6.28, -3.14, 3.14], ["W", -4.71, -1.56, 1.56], ["W", -14.12, -20.4, -1.59]]}, "run_times": ["relaxations with the learned potential PET-MAD, and not DFT, 4 runs (200 atoms): 21 to 35 s each on 4 vCPUs (AMD EPYC).", "PBEsol relaxation, in VASP, 4 runs (200 atoms): 775 to 2,317 s each on 32 vCPUs (AMD EPYC).", "r²SCAN single point with optical matrix elements, in VASP, 6 runs (200 atoms): 2,029 to 3,376 s each on 32 vCPUs (AMD EPYC).", "PBEsol single point with optical matrix elements, in VASP, 6 runs (200 atoms): 1,462 to 2,150 s each on 32 vCPUs (AMD EPYC, Intel Xeon).", "LDA single point with optical matrix elements, in VASP, 6 runs (200 atoms): 1,051 to 2,972 s each on 32 vCPUs (AMD EPYC, Intel Xeon)."]}